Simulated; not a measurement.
{"formula": "Hf2InSb3", "space_group": "P-4m2", "property": "orbital make-up of the electronic states", "method": {"name": "r²SCAN, with Löwdin's projections of the states", "program": "our DFT code", "known_error": "In our tests on 61 crystals, our DFT code and VASP agreed within 0.05 eV on a centre and 1 point on a share nine times in ten, but another choice of orbitals often changes a share by 10 to 60% of itself, and typically moves a centre by 0.1 eV, or by 0.3 for an early metal's d and 0.7 for a metal's p."}, "notes": ["Our DFT code projects the states on free atoms' orbitals, made orthogonal by Löwdin's method, and our own script averages over energy, so counts and shares are approximate.", "A shell's centre is the mean energy of the middle 80% of its filled states, over all its element's atoms, and its marks are the means around their 10% and 90% points. Its count includes its share of the bonds, so a formally empty shell has one too.", "Energies are from the Fermi level, and states are counted down to −17 eV. A shell may have gaps between its marks, so its centre is a mean and needn't be a level. Weight in a distant band can pull a mark far out, and the centre too.", "Densities of states are of both spins, and are converged to about 5%, except beside narrow peaks and in dips. Those at the Fermi level are averaged over about 0.1 eV, so beside a steep edge they take in its tail.", "The rest of the states lies in shells that aren't named, such as most elements' outer s, or in no orbital, as between the atoms. Most metals' empty p shells aren't projected on, so their neighbours' counts and shares take in part of that weight.", "These states are calculated without spin–orbit coupling, which would split Hf 5d, In 5p and Sb 5p."], "values": {"filled_shells": {"Hf 5d": {"electrons_per_atom": 3.1, "centre_eV": -2.18, "lower_mark_eV": -7.1, "upper_mark_eV": -0.5}, "In 5s": {"electrons_per_atom": 1.1, "centre_eV": -6.06, "lower_mark_eV": -10.9, "upper_mark_eV": -1.9}, "In 5p": {"electrons_per_atom": 2.2, "centre_eV": null, "lower_mark_eV": null, "upper_mark_eV": -0.6}, "Sb 5s": {"electrons_per_atom": 1.5, "centre_eV": -9.42, "lower_mark_eV": -11.2, "upper_mark_eV": -5.4}, "Sb 5p": {"electrons_per_atom": 3.5, "centre_eV": -2.94, "lower_mark_eV": -6.2, "upper_mark_eV": -0.9}}, "states_at_the_fermi_level_per_eV_per_atom": 0.36, "mean_states_per_eV_per_atom_in_ranges_from_the_fermi_level": {"−1.5 to 0 eV": 0.62, "−0.3 to 0 eV": 0.44, "0 to 0.3 eV": 0.36, "0 to 1.5 eV": 0.29}, "shares_at_the_fermi_level_percent": {"Hf 5d": 50, "Sb 5p": 28, "In 5p": 12, "In 5s": 2, "Sb 5s": 2, "the rest": 5}, "states_at_the_fermi_level_per_eV_per_atom_of_its_element": {"Hf 5d": 0.54, "In 5s": 0.049, "In 5p": 0.26, "Sb 5s": 0.016, "Sb 5p": 0.21}}, "structure": {"cell": {"a": 4.023, "c": 8.733}, "sites": [["Hf", "2g", 0, 0.5, 0.269], ["In", "1a", 0, 0, 0], ["Sb", "1b", 0.5, 0.5, 0], ["Sb", "2g", 0, 0.5, 0.6163]], "relaxed_in": "r²SCAN", "starting_structure": "a calculated one from the Alexandria database"}, "ground_state": {"method": "r²SCAN", "program": "our DFT code", "energy_above_hull_meV_per_atom": 81, "magnetic_order": "none"}, "notes_on_the_results": {"notes": ["Part of In 5p lies far down, among the s bands, which pull its lower mark down to −10.7 eV, and can pull its centre too, which comes out at −4.07 eV, so neither is given as a value.", "Within 1.5 eV of the Fermi level the density of states, per eV and atom and averaged over about 0.1 eV, is highest (0.93) at the lower end of that range. Within 1.5 eV of the Fermi level it is lowest (0.11) at +1.10 eV."]}, "run_times": {"this_property": ["Our DFT code, r²SCAN single point with density of states (6 atoms, 324 k-points, 2,048-point k-mesh for the density of states): 48 s on 4 vCPUs (AMD EPYC)."]}}